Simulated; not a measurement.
{"formula": "Mn3CoRu2As3", "space_group": "Amm2", "property": "Mössbauer parameters", "of": {"nucleus": "99Ru"}, "method": {"name": "r²SCAN", "program": "dft", "known_error": "In our tests its isomer shifts missed 11 measured ones by 0.06 mm/s on average, of a range of 1.9."}, "notes": ["The parameters are for atoms at rest. Velocities are for the γ ray of 89.4 keV. The coupling is eQVzz, for the excited level's tabulated quadrupole moment Q of +231 mb (Stone, IAEA, INDC(NDS)-0833, 2021).", "The hyperfine field rests on the calculated magnetic order, leaves out its orbital and dipolar parts, which can be as large, and isn't given as a value. In our tests on two oxides, with parallel spins, it was 0.9 and 2.9 times the measured one.", "The isomer shift is against Ru metal, from the density at the nucleus by a straight line that is fitted to the measured shifts of 11 sites. Four of those are complex ions, which we calculated in salts of our own choice. We haven't compared this nucleus's calculated couplings with measured ones.", "The gradients are those of the magnetic state, whose order, uneven filling of the orbitals or slight distortion can give a site a gradient or an asymmetry that the structure's symmetry forbids.", "The remaining notes are on the crystal's structure and ground state.", "r²SCAN puts the magnetic metals Cr, Fe and Co too low in energy beside many of their compounds, so one that has been made can seem unstable, most of all where that element is among its competing phases.", "r²SCAN can give a metal moments that are too large, or that the real one lacks, and can choose the wrong order.", "r²SCAN's large moments on Mn made several metals' volumes over 5% too large in our tests."], "values": {"sites": {"Ru": {"isomer_shift_mm_per_s": -0.56, "quadrupole_coupling_mm_per_s": 0.07, "Vzz_1e21_V_per_m2": 0.91, "asymmetry": 0.12, "Vzz_axis": "towards a neighbouring As", "contact_hyperfine_field_T": null}}}, "structure": {"cell": {"a": 3.652, "b": 11.151, "c": 6.273}, "sites": [["Mn", "2a", 0, 0, 0], ["Mn", "4d", 0, 0.2085, 0.3958], ["Co", "2b", 0.5, 0, 0.3357], ["Ru", "4e", 0.5, 0.1275, 0.7174], ["As", "2a", 0, 0, 0.5735], ["As", "4e", 0.5, 0.1616, 0.102]], "relaxed_in": "r²SCAN", "starting_structure": "a calculated one, made by putting other elements into a structure from the Materials Project or the Crystallography Open Database and relaxing it with the learned potential PET-OMat"}, "ground_state": {"method": "r²SCAN", "program": "dft", "energy_above_hull_meV_per_atom": 30, "magnetic_order": "ferromagnetic"}, "notes_on_the_results": {"notes": ["At Ru the calculation gives a contact hyperfine field of −36.6 T, counted as positive along the crystal's net spin moment.", "By Löwdin's projections, Ru's d orbitals hold 7.64 electrons, and dxy + dx²−y² − (dxz + dyz)/2 − dz² is +0.08, with z along the axis of Vzz. These counts move charge from anions to cations, so they compare only between sites with like neighbours, and to about 0.03 electron. A positive imbalance makes Vzz more positive, but uneven p orbitals, which aren't counted, often outweigh it."]}, "run_times": {"this_property": ["r²SCAN single point with electric field gradients, 2 runs (9 atoms, spin-polarised): 1.7 min (1,500 k-points) and 2.6 min (3,200 k-points) on 16 vCPUs (AMD EPYC).", "r²SCAN single point (9 atoms, 768 k-points, spin-polarised): 97 s on 16 vCPUs (AMD EPYC).", "Together these used 95 vCPU-minutes."]}}